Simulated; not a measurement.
{"formula": "CrMnRuGe", "space_group": "F-43m", "property": "magnetocrystalline anisotropy and orbital moments", "method": {"name": "r²SCAN with spin–orbit coupling, by second variation with a local stand-in for r²SCAN's exchange–correlation kernel in the spins' response", "program": "dft", "known_error": "We haven't tested its orbital moments against measurements."}, "notes": ["Orbital moments are means over a site's atoms, within atomic spheres, in second variation, and positive where parallel to the atom's spin.", "The finest k-mesh has 729 points, with 43 empty bands and a smearing of 0.1 eV.", "The remaining notes are on the crystal's structure and ground state.", "r²SCAN can give a metal moments that are too large, or that the real one lacks, and can choose the wrong order."], "values": {"anisotropy_constant_MJ_per_m3": null, "spin_magnetisation_T": 0.22, "orbital_moments_μB": {"spins along a": {"Mn": 0.014, "Ru": -0.027}}}, "structure": {"cell": {"a": 5.999}, "sites": [["Cr", "4a", 0, 0, 0], ["Mn", "4c", 0.25, 0.25, 0.25], ["Ru", "4b", 0.5, 0.5, 0.5], ["Ge", "4d", 0.75, 0.75, 0.75]], "relaxed_in": "r²SCAN", "starting_structure": "a calculated one from the Open Quantum Materials Database"}, "ground_state": {"method": "r²SCAN", "program": "dft", "energy_above_hull_meV_per_atom": 0, "magnetic_order": "ferrimagnetic"}, "notes_on_the_results": {"notes": ["In the calculated order, spins are opposed in all of the Cr–Mn pairs at 2.60 Å. The real crystal's pattern can be another.", "Spin–orbit coupling is added to the collinear state by second variation. In r²SCAN the spin moments within atomic spheres are Cr −2.73, Mn 3.59, Ru 0.21, Ge 0.07 μB.", "The crystal and its order are cubic, so to second order in the coupling no direction is favoured. The fourth-order constant that is left isn't calculated. In a metal it is usually some hundredths of a MJ/m³, but can be much more where an atom has a large orbital moment."]}, "run_times": {"this_property": ["r²SCAN single point with force-theorem magnetic anisotropy (4 atoms, 9×9×9 k-mesh, spin-polarised): 29 s on 4 vCPUs (AMD EPYC)."]}}